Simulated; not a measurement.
{"formula": "MgPd3P", "space_group": "P2_1/c", "property": "Bader charges", "method": {"name": "r²SCAN, with Bader's analysis of the density", "program": "our DFT code", "known_error": "In our tests on over 100 crystals, our DFT code's and VASP's mean charges of an element differed by 0.01 e in the median, and by about 0.3 e at most, in perchlorates, where our DFT code's match a calculation with all the electrons."}, "notes": ["Sites are numbered by element in the order of the structure's list, and are given only where an element's atoms differ by 0.05 e or more.", "A Bader charge is not an oxidation state: in a salt it's usually smaller, and in an alloy it also counts how the atoms share the space.", "Our own script averages the atoms' charges, and gives any maximum of the density on a bond between two like atoms of a non-metal or metalloid to those atoms.", "Electrons between the atoms, as in an electride, count as an atom's unless the density has a maximum there."], "structure": {"cell": {"a": 7.514, "b": 5.226, "c": 9.238, "beta": 119.79}, "sites": [["Mg", "4e", 0.1802, 0.2333, 0.0777], ["Pd", "4e", 0.0266, 0.5107, 0.2717], ["Pd", "4e", 0.3448, 0.7243, 0.2321], ["Pd", "4e", 0.3878, 0.2158, 0.4103], ["P", "4e", 0.2591, 0.6892, 0.9553]], "relaxed_in": "r²SCAN", "starting_structure": "a calculated one from the Alexandria database"}, "values": {"mean_charges_e": {"Mg": 1.62, "Pd": -0.45, "P": -0.25}, "charges_of_unlike_sites_e": {"Pd1": -0.61, "Pd2": -0.34, "Pd3": -0.41}, "mean_basin_volumes_Å3": {"Mg": 6.1, "Pd": 19.1, "P": 15.4}}, "ground_state": {"method": "r²SCAN", "program": "our DFT code", "energy_above_hull_meV_per_atom": 64, "magnetic_order": "none"}, "run_times": {"this_property": ["Our DFT code, r²SCAN single point with Bader charges (20 atoms, 294 k-points): 55 s on 16 vCPUs (Intel Xeon)."]}}